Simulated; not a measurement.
{"formula": "Li3Mg2NpS6", "space_group": "C2/m", "property": "altermagnetism and spin splitting", "method": {"name": "r²SCAN", "program": "dft", "known_error": "Its classing of a given order agreed with a second analysis for all 137 antiferromagnets in our tests, so it is as sure as the calculated order and structure."}, "notes": ["These values belong to the calculated collinear order, which may well not be the real one, and another order would have others.", "The values leave out spin–orbit coupling.", "The remaining notes are on the crystal's structure and ground state.", "A partly filled 5f shell has several states in r²SCAN, and a calculation can end in one that is up to 0.1 eV per atom above the lowest, with another gap and another ranking of the magnetic orders.", "The moments on neptunium are the spins alone, without the orbital moment, which opposes the spin and is usually as large or larger. The real moments on neptunium, and their order, may be quite different, or they may vanish.", "r²SCAN puts the filled 5f levels of neptunium too high and the empty ones too low, so the real gap may be much wider than r²SCAN's.", "r²SCAN can choose the wrong magnetic order, or give one to a crystal that really has none."], "structure": {"cell": {"a": 6.436, "b": 11.15, "c": 6.501, "beta": 109.23}, "sites": [["Li", "2a", 0, 0, 0], ["Li", "4g", 0, 0.3352, 0], ["Mg", "4h", 0, 0.167, 0.5], ["Np", "2d", 0, 0.5, 0.5], ["S", "4i", 0.248, 0, 0.7419], ["S", "8j", 0.2471, 0.3337, 0.7439]], "relaxed_in": "r²SCAN", "starting_structure": "a calculated one from the Alexandria database"}, "values": {"is_altermagnet": false, "largest_spin_moment_within_a_sphere_μB": 2.35}, "ground_state": {"method": "r²SCAN", "program": "dft", "energy_above_hull_meV_per_atom": 22, "magnetic_order": "antiferromagnetic"}, "notes_on_the_results": {"notes": ["In the calculated order, spins are opposed in 2/3 of the Np–Np pairs at 6.44 Å and in all at 6.50 Å. The real crystal's pattern can be another.", "It isn't an altermagnet, since a translation takes one spin's atoms to the other's, which makes the two spins' bands the same at every k-point. None of the orders that were searched is one."]}}